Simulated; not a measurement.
{"material": "amorphous SiO₂/largely crystalline HfO₂ with an oxide layer of Na", "family": "dipole layers between amorphous silica and largely crystalline hafnia", "design": {"dopant": "Na", "codopant": null, "share": 50}, "added_cations_1e14_per_cm2": {"Na": 7.26}, "method": "Learned potentials made this structure. NEP89 quenched the two films, and PET-MAD relaxed them, and then, with every mass set to 25 u, melted the middle of the stack at 5000 K, held it at 3200 K for 4.5 ps, cooled it to 1400 K in 9 ps and then to 100 K, and relaxed it. r²SCAN at 500 eV (PAW, Γ point, dipole correction) then relaxed it for up to 12 steps, towards 0.12 eV/Å. Atoms tagged 0 stayed where the potentials put them, and those tagged 2 moved as one body. The undoped stacks' and crystalline oxides' values were calculated beforehand in the DFT code, with the same PAW files. A threshold shift is the vacuum step of a blank, which is the same stack with a layer of HfO₂, less this stack's.", "check_against_measurements": "This method missed its check: for six elements, differences between mean shifts were 0.32 V off, where 0.25 was allowed and predicting no change gives 0.44. That supports a large change's direction, and not its size. The other quantities are unchecked. No measured shift was compared for Na.", "limits": "There is no silicon channel, gate metal or fixed charge, and the layer was put at the interface by hand. The potentials have no explicit long-range electrostatics. PET-MAD's energies favour large dipoles more than r²SCAN's do, so it probably exaggerates differences between layers. The slab's free faces can set its gap. The melt's height is fixed by an assumed volume for each oxide, which the added thickness mostly repeats.", "note": "This is one small glass. Its step scatters from glass to glass by 0.6 to 1.2 V, depending on the layer, so only the mean of many is a prediction. A state's shares are as the DFT code divides it among the atoms, and another division would give other shares.", "zero_of_the_shifts": "The blank only adds HfO₂ to HfO₂, which should shift nothing, yet its vacuum step lies 0.26 ± 0.05 V from that of the stack with no layer, for an unknown cause. So the zero of these shifts is unsure by about that much, and those from the blank were mostly more negative than the measured ones.", "threshold_shift_of_all_cells_V": {"mean": -1.595, "standard_error": 0.097, "cells": 127, "mean_from_the_stack_with_no_layer": -1.33}, "r2SCAN": {"vacuum_step_hafnia_less_silica_eV": -0.147, "slab_gap_eV": 3.711, "highest_filled_state_shares": {"O": 0.95, "Si": 0.0, "Hf": 0.04, "Na": 0.01}, "lowest_empty_state_shares": {"O": 0.59, "Si": 0.13, "Hf": 0.01, "Na": 0.27}, "threshold_shift_V": -0.943, "largest_force_left_eV_per_angstrom": 0.101, "dopants": {"Na": {"effective_coordination_number": 3.67, "oxygen_bond_angstrom": 2.345, "share_of_its_oxygens_on_Si": 0.62, "share_of_its_oxygens_on_Hf": 0.62}}, "Si_O_Si_bridges": 43, "oxygens_on_one_Si": 10, "O_O_bonds": 0}, "structure_from_the_learned_potentials": {"cell_angstrom": [10.5, 10.5, 28.0], "elements": "O O O Si O O Si Si O O O O O O Si O O Si Si O O O Si O O Si Si Si Si O O O Si Si O O O O O O O O O Si O Si O O O O O O Si Si Si O Si O Si O Si O O Si O Si Si O O O O O O O Hf Hf O O O Hf O O O Hf O Hf Hf O O O O Hf O Hf O O Hf O Hf O Hf O O Hf O Hf O O O O O O Hf O O O O Hf Hf Hf O O O O O Hf O Hf O O O Hf Hf Hf O O Hf O Hf O O O O O Na Na Na Na O O Na O Na Na Na O", "tags": "010101000100110001111001111100000010100001110011001100111000000011110011212111122111122221111111211112222122122221112211222111121211211221221121111111111111", "positions_angstrom": [[1.491, 1.993, 8.675], [1.708, 4.117, 14.792], [9.067, 2.102, 5.169], [2.964, 0.234, 14.117], [9.126, 8.83, 7.327], [1.355, 7.43, 14.49], [10.117, 4.784, 8.051], [3.852, 3.66, 6.338], [1.049, 8.034, 7.393], [5.051, 8.318, 10.008], [8.272, 7.332, 5.326], [5.706, 0.946, 7.896], [7.507, 2.082, 9.63], [0.211, 10.178, 8.869], [5.2, 6.271, 6.952], [8.322, 10.027, 5.131], [3.523, 3.583, 7.898], [0.728, 0.966, 9.688], [0.394, 4.022, 13.879], [9.984, 2.75, 14.348], [6.658, 8.904, 11.976], [2.605, 4.09, 5.426], [10.39, 8.672, 8.329], [1.909, 0.478, 10.731], [0.95, 6.148, 11.372], [8.459, 2.167, 11.043], [5.904, 9.485, 10.744], [0.766, 4.644, 10.85], [1.323, 4.971, 5.8], [8.034, 4.657, 5.523], [4.728, 7.453, 5.947], [4.507, 6.543, 8.4], [7.152, 0.854, 8.647], [3.943, 8.838, 6.242], [2.498, 7.697, 9.898], [4.949, 4.838, 6.248], [0.592, 3.837, 12.244], [9.481, 3.463, 7.347], [6.614, 1.457, 5.45], [8.233, 0.871, 7.428], [0.058, 4.29, 5.061], [7.005, 10.046, 9.604], [3.7, 2.274, 10.233], [3.866, 7.888, 9.059], [1.112, 4.947, 7.428], [1.286, 8.006, 5.781], [10.042, 1.763, 10.455], [2.099, 4.198, 10.066], [4.82, 10.1, 5.816], [6.773, 6.34, 7.214], [10.119, 4.675, 9.659], [10.326, 7.801, 9.696], [9.26, 3.594, 5.73], [5.319, 1.043, 6.306], [2.697, 3.003, 9.162], [4.121, 9.616, 14.257], [3.4, 0.993, 11.221], [9.29, 6.03, 7.411], [9.034, 8.709, 5.702], [0.013, 8.662, 5.053], [8.076, 6.075, 6.33], [2.578, 8.879, 5.392], [1.52, 6.485, 5.303], [8.101, 0.973, 5.805], [4.719, 0.097, 11.039], [0.805, 8.634, 13.583], [1.113, 7.588, 10.709], [0.967, 8.611, 11.933], [3.565, 8.89, 7.822], [4.25, 2.17, 5.91], [3.212, 1.254, 12.823], [8.094, 3.644, 11.526], [6.91, 5.417, 22.241], [8.6, 3.943, 19.274], [4.198, 5.654, 22.341], [4.403, 8.661, 18.809], [0.446, 5.832, 17.02], [5.784, 3.83, 18.778], [2.96, 5.969, 16.918], [4.315, 1.751, 22.38], [8.222, 0.302, 22.383], [7.867, 7.168, 15.058], [5.601, 5.324, 16.597], [9.684, 9.147, 18.585], [9.149, 0.286, 17.696], [6.98, 7.344, 21.554], [1.416, 3.61, 20.772], [5.277, 7.367, 22.774], [10.496, 3.534, 22.36], [5.731, 8.551, 16.154], [0.264, 7.321, 19.17], [9.339, 5.761, 18.655], [0.117, 8.477, 16.783], [9.82, 7.07, 15.417], [8.22, 1.349, 20.058], [3.142, 8.849, 17.21], [9.573, 9.124, 22.176], [8.465, 5.38, 16.81], [4.295, 5.256, 18.424], [8.34, 7.557, 18.012], [9.241, 2.156, 18.449], [8.039, 8.102, 22.947], [8.325, 6.227, 20.41], [9.188, 5.154, 21.935], [5.706, 2.001, 20.947], [1.904, 4.16, 16.834], [2.729, 2.16, 21.299], [4.909, 5.441, 20.526], [0.07, 3.074, 17.16], [2.344, 5.066, 21.778], [2.993, 0.043, 22.54], [8.498, 9.058, 20.466], [6.4, 3.922, 20.793], [3.815, 3.491, 16.978], [5.485, 6.999, 18.488], [2.312, 4.21, 18.989], [10.272, 6.814, 22.42], [4.188, 8.981, 22.01], [8.809, 3.702, 15.755], [6.788, 6.951, 16.777], [4.646, 3.701, 22.855], [5.506, 0.062, 22.501], [8.033, 3.341, 21.839], [7.81, 2.601, 17.099], [2.886, 7.07, 19.348], [5.847, 3.244, 16.64], [5.216, 10.362, 18.231], [9.4, 1.846, 21.717], [9.727, 8.608, 13.906], [0.221, 0.396, 22.328], [2.935, 0.876, 15.595], [4.673, 10.324, 16.275], [6.842, 0.161, 20.875], [1.716, 7.403, 17.669], [0.922, 10.151, 19.008], [2.892, 7.394, 22.236], [1.702, 0.264, 20.807], [7.038, 3.717, 14.914], [1.308, 6.871, 21.029], [5.813, 8.815, 20.607], [0.273, 1.977, 20.14], [0.108, 5.177, 20.382], [0.85, 8.84, 21.143], [3.38, 9.628, 20.271], [6.732, 1.797, 13.658], [6.682, 8.828, 14.099], [7.757, 5.194, 13.184], [3.648, 7.37, 15.108], [9.842, 5.238, 14.32], [1.443, 10.117, 13.892], [6.538, 4.122, 9.919], [5.665, 1.427, 15.736], [1.036, 0.237, 16.671], [10.415, 1.106, 12.956], [8.777, 9.29, 11.744], [8.248, 1.012, 12.116]]}, "structure_after_r2SCAN": {"cell_angstrom": [10.5, 10.5, 28.0], "elements": "O O O Si O O Si Si O O O O O O Si O O Si Si O O O Si O O Si Si Si Si O O O Si Si O O O O O O O O O Si O Si O O O O O O Si Si Si O Si O Si O Si O O Si O Si Si O O O O O O O Hf Hf O O O Hf O O O Hf O Hf Hf O O O O Hf O Hf O O Hf O Hf O Hf O O Hf O Hf O O O O O O Hf O O O O Hf Hf Hf O O O O O Hf O Hf O O O Hf Hf Hf O O Hf O Hf O O O O O Na Na Na Na O O Na O Na Na Na O", "tags": "010101000100110001111001111100000010100001110011001100111000000011110011212111122111122221111111211112222122122221112211222111121211211221221121111111111111", "positions_angstrom": [[1.491, 1.993, 8.675], [1.787, 4.179, 14.611], [9.067, 2.102, 5.169], [2.977, 0.412, 13.981], [9.126, 8.83, 7.327], [1.4, 7.582, 14.34], [10.117, 4.784, 8.051], [3.852, 3.66, 6.338], [1.049, 8.034, 7.393], [4.934, 8.386, 10.055], [8.272, 7.332, 5.326], [5.706, 0.946, 7.896], [7.525, 2.029, 9.67], [0.242, 10.16, 8.88], [5.2, 6.271, 6.952], [8.322, 10.027, 5.131], [3.523, 3.583, 7.898], [0.777, 0.941, 9.71], [0.448, 4.038, 13.753], [10.01, 2.817, 14.27], [6.748, 8.801, 11.86], [2.605, 4.09, 5.426], [10.39, 8.672, 8.329], [2.059, 0.453, 10.621], [0.918, 6.161, 11.373], [8.506, 2.098, 11.086], [5.941, 9.476, 10.713], [0.779, 4.665, 10.809], [1.323, 4.971, 5.8], [8.034, 4.657, 5.523], [4.728, 7.453, 5.947], [4.507, 6.543, 8.4], [7.152, 0.854, 8.647], [3.943, 8.838, 6.242], [2.456, 7.591, 9.815], [4.949, 4.838, 6.248], [0.612, 3.8, 12.14], [9.481, 3.463, 7.347], [6.614, 1.457, 5.45], [8.233, 0.871, 7.428], [0.058, 4.29, 5.061], [7.02, 9.993, 9.53], [3.769, 2.344, 10.176], [3.84, 7.875, 9.05], [1.112, 4.947, 7.428], [1.286, 8.006, 5.781], [10.059, 1.69, 10.465], [2.115, 4.253, 10.011], [4.82, 10.1, 5.816], [6.773, 6.34, 7.214], [10.112, 4.679, 9.651], [10.292, 7.79, 9.683], [9.26, 3.594, 5.73], [5.319, 1.043, 6.306], [2.686, 3.021, 9.146], [4.106, 9.767, 14.068], [3.5, 1.04, 11.151], [9.29, 6.03, 7.411], [9.034, 8.709, 5.702], [0.013, 8.662, 5.053], [8.076, 6.075, 6.33], [2.578, 8.879, 5.392], [1.52, 6.485, 5.303], [8.101, 0.973, 5.805], [4.877, 0.212, 11.023], [0.861, 8.804, 13.451], [1.102, 7.579, 10.67], [1.056, 8.684, 11.816], [3.565, 8.89, 7.822], [4.25, 2.17, 5.91], [3.282, 1.424, 12.706], [8.055, 3.548, 11.589], [6.985, 5.649, 22.007], [8.664, 4.171, 19.051], [4.273, 5.886, 22.107], [4.502, 8.893, 18.601], [0.535, 6.049, 16.813], [5.842, 4.041, 18.555], [3.043, 6.181, 16.68], [4.389, 1.983, 22.146], [8.297, 0.534, 22.149], [7.973, 7.272, 14.801], [5.687, 5.529, 16.378], [9.756, 9.372, 18.34], [9.262, 0.512, 17.405], [7.054, 7.576, 21.32], [1.491, 3.842, 20.538], [5.351, 7.599, 22.54], [10.571, 3.766, 22.126], [5.894, 8.765, 15.849], [0.348, 7.554, 18.939], [9.425, 5.982, 18.448], [0.206, 8.683, 16.561], [9.911, 7.175, 15.27], [8.297, 1.566, 19.82], [3.265, 9.053, 16.975], [9.647, 9.356, 21.942], [8.578, 5.609, 16.586], [4.38, 5.486, 18.197], [8.433, 7.787, 17.75], [9.312, 2.368, 18.229], [8.113, 8.334, 22.713], [8.4, 6.459, 20.176], [9.263, 5.386, 21.7], [5.78, 2.232, 20.713], [1.977, 4.368, 16.644], [2.803, 2.392, 21.065], [4.983, 5.673, 20.292], [0.14, 3.324, 16.993], [2.419, 5.298, 21.544], [3.068, 0.275, 22.306], [8.572, 9.289, 20.232], [6.475, 4.154, 20.558], [3.881, 3.7, 16.766], [5.575, 7.232, 18.233], [2.403, 4.458, 18.766], [10.346, 7.046, 22.186], [4.262, 9.212, 21.776], [8.83, 3.9, 15.557], [6.875, 7.154, 16.53], [4.72, 3.933, 22.621], [5.581, 0.293, 22.266], [8.108, 3.573, 21.605], [7.851, 2.809, 16.907], [2.976, 7.303, 19.113], [5.891, 3.445, 16.432], [5.352, 10.557, 17.973], [9.474, 2.078, 21.483], [9.775, 8.822, 13.744], [0.295, 0.628, 22.094], [3.01, 1.067, 15.445], [4.791, 10.498, 16.03], [6.917, 0.393, 20.641], [1.821, 7.631, 17.436], [0.995, 10.376, 18.782], [2.966, 7.626, 22.002], [1.776, 0.496, 20.573], [7.08, 3.945, 14.711], [1.383, 7.103, 20.795], [5.888, 9.047, 20.373], [0.342, 2.217, 19.9], [0.184, 5.403, 20.139], [0.925, 9.072, 20.909], [3.462, 9.876, 20.029], [6.679, 2.115, 13.432], [7.087, 9.119, 13.939], [7.82, 5.464, 13.033], [3.785, 7.562, 14.871], [9.944, 5.321, 14.145], [1.454, 10.3, 13.758], [6.129, 3.672, 10.266], [5.737, 1.631, 15.483], [1.213, 0.472, 16.597], [9.784, 0.732, 13.787], [8.85, 9.325, 11.496], [8.221, 0.932, 12.139]]}, "run_times": ["melt and quench of 2 cells with the learned potential PET-MAD, 64 runs (156 atoms): 2,113 to 5,849 s each on 4 vCPUs (AMD EPYC, Intel Xeon).", "r²SCAN relaxation, 127 runs (156 atoms): 108 to 734 s each on 16 vCPUs (AMD EPYC, Intel Xeon).", "HSE06 single point, 4 runs (156 atoms): 373 to 751 s each on 16 vCPUs (AMD EPYC, Intel Xeon)."]}